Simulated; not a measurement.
{"material": "amorphous SiO₂/largely crystalline HfO₂ with an oxide layer of 75% Lu and 25% Al", "family": "dipole layers between amorphous silica and largely crystalline hafnia", "design": {"dopant": "Al", "codopant": "Lu", "share": 75}, "added_cations_1e14_per_cm2": {"Al": 1.81, "Lu": 5.44}, "method": "Learned potentials made this structure. NEP89 quenched the two films, and PET-MAD relaxed them, and then, with every mass set to 25 u, melted the middle of the stack at 5000 K, held it at 3200 K for 4.5 ps, cooled it to 1400 K in 9 ps and then to 100 K, and relaxed it. r²SCAN at 500 eV (PAW, Γ point, dipole correction) then relaxed it for up to 12 steps, towards 0.12 eV/Å. Atoms tagged 0 stayed where the potentials put them, and those tagged 2 moved as one body. The undoped stacks' and crystalline oxides' values were calculated beforehand in the DFT code, with the same PAW files. A threshold shift is the vacuum step of a blank, which is the same stack with a layer of HfO₂, less this stack's.", "check_against_measurements": "This method missed its check: for six elements, differences between mean shifts were 0.32 V off, where 0.25 was allowed and predicting no change gives 0.44. That supports a large change's direction, and not its size. The other quantities are unchecked. Measured with Al alone, in other stacks: +40 mV for each 10¹⁴/cm² (Suarez-Segovia et al., IEEE Electron Device Letters), and +0.12 V for 0.56 nm of its oxide (Zheng et al., IEEE Transactions on Electron Devices, 2022). No measured shift was compared for Lu.", "limits": "There is no silicon channel, gate metal or fixed charge, and the layer was put at the interface by hand. The potentials have no explicit long-range electrostatics. PET-MAD's energies favour large dipoles more than r²SCAN's do, so it probably exaggerates differences between layers. The slab's free faces can set its gap. The melt's height is fixed by an assumed volume for each oxide, which the added thickness mostly repeats.", "note": "This is one small glass. Its step scatters from glass to glass by 0.6 to 1.2 V, depending on the layer, so only the mean of many is a prediction. A state's shares are as the DFT code divides it among the atoms, and another division would give other shares.", "zero_of_the_shifts": "The blank only adds HfO₂ to HfO₂, which should shift nothing, yet its vacuum step lies 0.26 ± 0.05 V from that of the stack with no layer, for an unknown cause. So the zero of these shifts is unsure by about that much, and those from the blank were mostly more negative than the measured ones. This layer's mean shift is negative from the blank and positive from the stack with no layer, so the calculation doesn't show which way it moves a threshold.", "threshold_shift_of_all_cells_V": {"mean": -0.116, "standard_error": 0.075, "cells": 128, "mean_from_the_stack_with_no_layer": 0.149}, "r2SCAN": {"vacuum_step_hafnia_less_silica_eV": -1.406, "slab_gap_eV": 4.149, "highest_filled_state_shares": {"Si": 0.03, "O": 0.92, "Hf": 0.0, "Lu": 0.05, "Al": 0.0}, "lowest_empty_state_shares": {"Si": 0.0, "O": 0.42, "Hf": 0.55, "Lu": 0.02, "Al": 0.01}, "threshold_shift_V": 0.01, "largest_force_left_eV_per_angstrom": 0.101, "dopants": {"Al": {"effective_coordination_number": 3.91, "oxygen_bond_angstrom": 1.75, "share_of_its_oxygens_on_Si": 0.62, "share_of_its_oxygens_on_Hf": 0.38}, "Lu": {"effective_coordination_number": 5.16, "oxygen_bond_angstrom": 2.218, "share_of_its_oxygens_on_Si": 0.52, "share_of_its_oxygens_on_Hf": 0.52}}, "Si_O_Si_bridges": 41, "oxygens_on_one_Si": 14, "O_O_bonds": 0}, "structure_from_the_learned_potentials": {"cell_angstrom": [10.5, 10.5, 29.0], "elements": "Si O O Si O O O O O O O O O O Si O O O O Si O Si O Si O O O Si O O Si O Si Si O O O O O Si O O Si Si Si Si Si O O O O O O Si Si O O O Si Si Si Si O O O O O O Si Si O O O O Hf O O Hf Hf O O Hf O O O O O Hf Hf O O Hf Hf O O Hf O O O O O Hf O O O Hf Hf Hf O O Hf O O O Hf O O O O O O O O Hf O Hf Hf Hf Hf O O O O O O O O Hf Hf Hf Hf O O O Lu Lu O Lu Al O O O Lu O O O O O Lu Al O O O Lu", "tags": "10011111001101001000000010101101100110010001010000011001001111001111100122122122222111111222112121112121222112121222112211221121211122121222111111111111111111111111", "positions_angstrom": [[5.661, 5.334, 9.992], [6.033, 1.217, 6.416], [3.886, 8.082, 8.732], [3.954, 1.163, 13.848], [0.022, 4.762, 15.651], [0.69, 9.003, 11.872], [7.794, 10.02, 10.378], [5.834, 6.85, 10.663], [4.447, 2.524, 8.143], [1.002, 2.716, 5.38], [3.497, 2.24, 12.647], [8.934, 3.306, 9.428], [8.086, 0.843, 8.102], [1.383, 7.736, 9.802], [3.244, 1.565, 8.673], [6.092, 9.52, 7.949], [2.674, 5.656, 15.693], [9.304, 9.105, 8.151], [6.905, 5.936, 6.145], [1.547, 9.244, 5.983], [5.449, 5.414, 8.395], [9.769, 4.477, 8.612], [0.288, 3.91, 7.512], [2.596, 6.413, 6.106], [4.08, 10.112, 13.417], [10.462, 9.365, 5.704], [10.23, 0.254, 9.991], [6.982, 0.121, 7.119], [1.831, 3.277, 16.762], [4.044, 7.819, 12.402], [2.14, 1.703, 5.994], [9.345, 4.404, 11.825], [3.766, 8.562, 13.838], [4.805, 9.402, 8.92], [7.857, 9.764, 6.05], [0.249, 5.076, 9.753], [0.95, 6.227, 11.95], [8.753, 5.523, 7.922], [1.642, 5.239, 5.508], [2.219, 2.245, 11.592], [5.622, 3.816, 6.244], [9.032, 7.354, 6.088], [8.516, 5.862, 6.358], [8.236, 3.608, 10.855], [4.952, 2.414, 6.592], [0.106, 0.001, 11.589], [9.152, 8.893, 6.516], [4.192, 6.049, 6.087], [2.104, 0.169, 5.442], [2.278, 7.878, 5.401], [9.487, 4.816, 5.497], [2.844, 2.038, 10.133], [1.347, 0.98, 11.978], [5.515, 5.344, 6.759], [2.284, 7.912, 8.484], [5.128, 9.422, 10.519], [2.138, 6.531, 7.661], [2.01, 1.713, 7.63], [8.838, 10.306, 9.208], [0.434, 7.59, 11.131], [1.489, 4.808, 16.366], [0.403, 4.83, 11.348], [3.814, 0.082, 8.51], [1.738, 9.137, 7.587], [9.343, 7.313, 11.07], [9.406, 0.326, 12.57], [7.219, 4.897, 10.512], [7.395, 10.361, 14.721], [5.354, 8.172, 11.525], [0.465, 4.179, 5.922], [3.65, 2.209, 5.645], [6.651, 8.411, 12.485], [7.312, 10.156, 23.554], [2.064, 3.145, 23.571], [7.511, 8.447, 19.405], [2.064, 10.15, 23.559], [4.507, 6.642, 23.62], [2.013, 8.241, 19.33], [5.936, 3.145, 22.08], [9.751, 3.149, 23.617], [7.311, 3.153, 23.547], [0.691, 10.151, 22.088], [9.753, 6.652, 23.611], [9.189, 1.496, 17.844], [8.749, 3.273, 19.838], [8.59, 4.6, 17.478], [6.208, 10.196, 19.914], [10.059, 10.117, 18.157], [7.687, 4.893, 19.376], [2.064, 6.652, 23.57], [4.508, 3.14, 23.615], [0.693, 3.152, 22.096], [1.987, 5.03, 19.528], [6.129, 5.175, 17.835], [10.077, 4.9, 21.802], [4.994, 10.372, 18.332], [2.1, 8.398, 21.608], [0.854, 10.12, 19.901], [3.34, 9.86, 19.35], [1.376, 0.724, 17.639], [7.348, 8.4, 21.603], [4.762, 6.583, 18.569], [10.075, 8.401, 21.796], [0.837, 6.657, 20.042], [2.103, 4.903, 21.615], [8.606, 8.4, 23.185], [3.356, 1.393, 23.193], [7.828, 1.581, 19.507], [1.366, 3.093, 19.855], [7.35, 4.908, 21.599], [2.16, 1.22, 19.446], [4.507, 10.143, 23.618], [6.181, 3.25, 19.82], [9.753, 10.15, 23.611], [8.603, 1.4, 23.182], [7.347, 1.401, 21.596], [3.095, 1.322, 15.152], [6.2, 6.677, 20.0], [10.076, 1.404, 21.798], [4.82, 1.394, 21.796], [5.476, 3.224, 16.114], [5.317, 10.36, 16.366], [4.825, 4.896, 21.805], [3.356, 8.392, 23.193], [0.157, 1.674, 15.41], [5.092, 3.284, 18.059], [8.603, 4.9, 23.185], [9.636, 2.97, 16.415], [5.938, 10.146, 22.085], [7.909, 6.811, 15.749], [8.474, 8.903, 17.492], [3.306, 7.693, 17.556], [2.1, 1.405, 21.608], [4.824, 8.394, 21.802], [8.611, 6.729, 19.151], [7.313, 6.652, 23.564], [1.416, 3.633, 11.716], [0.694, 6.651, 22.093], [5.942, 6.646, 22.09], [3.359, 4.894, 23.198], [6.536, 1.389, 15.707], [8.736, 10.169, 19.698], [5.905, 8.349, 18.04], [5.525, 1.689, 13.876], [7.449, 0.098, 12.382], [6.77, 8.636, 15.87], [2.375, 8.303, 14.599], [5.635, 3.516, 12.548], [3.126, 7.326, 15.855], [6.49, 1.509, 17.9], [3.335, 6.719, 19.914], [4.745, 7.85, 15.016], [7.733, 6.503, 12.089], [7.986, 2.859, 15.374], [7.343, 2.505, 11.618], [3.905, 1.702, 18.545], [3.707, 4.679, 18.501], [6.694, 5.054, 13.48], [7.04, 4.853, 15.708], [1.718, 1.633, 16.127], [1.052, 5.539, 17.784], [0.57, 8.364, 17.864], [4.72, 4.407, 10.859], [9.581, 6.691, 17.219]]}, "structure_after_r2SCAN": {"cell_angstrom": [10.5, 10.5, 29.0], "elements": "Si O O Si O O O O O O O O O O Si O O O O Si O Si O Si O O O Si O O Si O Si Si O O O O O Si O O Si Si Si Si Si O O O O O O Si Si O O O Si Si Si Si O O O O O O Si Si O O O O Hf O O Hf Hf O O Hf O O O O O Hf Hf O O Hf Hf O O Hf O O O O O Hf O O O Hf Hf Hf O O Hf O O O Hf O O O O O O O O Hf O Hf Hf Hf Hf O O O O O O O O Hf Hf Hf Hf O O O Lu Lu O Lu Al O O O Lu O O O O O Lu Al O O O Lu", "tags": "10011111001101001000000010101101100110010001010000011001001111001111100122122122222111111222112121112121222112121222112211221121211122121222111111111111111111111111", "positions_angstrom": [[5.684, 5.44, 9.978], [6.033, 1.217, 6.416], [3.886, 8.082, 8.732], [3.948, 1.253, 13.67], [-0.034, 5.017, 15.168], [0.644, 9.085, 11.854], [7.822, 10.025, 10.347], [5.901, 6.971, 10.6], [4.447, 2.524, 8.143], [1.002, 2.716, 5.38], [3.462, 2.414, 12.577], [8.933, 3.326, 9.445], [8.086, 0.843, 8.102], [1.413, 7.778, 9.818], [3.244, 1.565, 8.673], [6.092, 9.52, 7.949], [2.626, 5.899, 15.288], [9.304, 9.105, 8.151], [6.905, 5.936, 6.145], [1.547, 9.244, 5.983], [5.449, 5.414, 8.395], [9.769, 4.477, 8.612], [0.288, 3.91, 7.512], [2.596, 6.413, 6.106], [4.005, 10.25, 13.095], [10.462, 9.365, 5.704], [10.255, 0.302, 9.932], [6.982, 0.121, 7.119], [1.775, 3.54, 16.322], [3.981, 7.884, 12.202], [2.14, 1.703, 5.994], [9.308, 4.489, 11.82], [3.642, 8.734, 13.553], [4.805, 9.402, 8.92], [7.857, 9.764, 6.05], [0.224, 5.134, 9.739], [0.903, 6.307, 11.953], [8.753, 5.523, 7.922], [1.642, 5.239, 5.508], [2.18, 2.338, 11.538], [5.622, 3.816, 6.244], [9.032, 7.354, 6.088], [8.516, 5.862, 6.358], [8.209, 3.704, 10.84], [4.952, 2.414, 6.592], [0.105, 0.091, 11.539], [9.152, 8.893, 6.516], [4.192, 6.049, 6.087], [2.104, 0.169, 5.442], [2.278, 7.878, 5.401], [9.487, 4.816, 5.497], [2.827, 2.1, 10.101], [1.367, 1.041, 11.938], [5.515, 5.344, 6.759], [2.284, 7.912, 8.484], [5.166, 9.522, 10.492], [2.138, 6.531, 7.661], [2.01, 1.713, 7.63], [8.864, 10.319, 9.181], [0.424, 7.668, 11.11], [1.412, 5.063, 15.914], [0.361, 4.918, 11.335], [3.814, 0.082, 8.51], [1.738, 9.137, 7.587], [9.342, 7.404, 10.986], [9.39, 0.508, 12.462], [7.228, 4.994, 10.47], [7.48, 10.585, 14.504], [5.37, 8.257, 11.471], [0.465, 4.179, 5.922], [3.65, 2.209, 5.645], [6.597, 8.528, 12.509], [7.216, 10.449, 23.112], [1.968, 3.438, 23.13], [7.403, 8.714, 18.979], [1.968, 10.442, 23.117], [4.412, 6.935, 23.178], [1.91, 8.533, 18.914], [5.841, 3.438, 21.638], [9.656, 3.442, 23.176], [7.216, 3.445, 23.106], [0.596, 10.443, 21.646], [9.657, 6.945, 23.169], [8.994, 1.727, 17.319], [8.659, 3.527, 19.392], [8.552, 4.871, 17.066], [6.098, 10.468, 19.481], [9.937, 10.385, 17.728], [7.604, 5.162, 18.958], [1.968, 6.945, 23.128], [4.412, 3.433, 23.173], [0.598, 3.444, 21.655], [1.882, 5.316, 19.086], [6.041, 5.446, 17.427], [9.981, 5.193, 21.36], [4.878, 10.635, 17.909], [2.004, 8.69, 21.166], [0.738, 10.405, 19.468], [3.219, 10.162, 18.926], [1.201, 1.037, 17.245], [7.253, 8.692, 21.161], [4.658, 6.852, 18.18], [9.979, 8.694, 21.354], [0.736, 6.941, 19.589], [2.007, 5.195, 21.173], [8.511, 8.693, 22.743], [3.26, 1.685, 22.751], [7.722, 1.847, 19.088], [1.26, 3.387, 19.417], [7.254, 5.2, 21.157], [2.048, 1.508, 19.02], [4.411, 10.435, 23.176], [6.083, 3.543, 19.388], [9.657, 10.443, 23.169], [8.507, 1.693, 22.74], [7.251, 1.694, 21.154], [3.092, 1.381, 14.981], [6.104, 6.954, 19.574], [9.98, 1.696, 21.356], [4.724, 1.686, 21.354], [5.434, 3.452, 15.707], [5.302, 10.594, 15.967], [4.73, 5.189, 21.363], [3.26, 8.685, 22.752], [0.127, 1.959, 14.941], [4.975, 3.551, 17.636], [8.508, 5.193, 22.743], [9.598, 3.231, 15.952], [5.842, 10.439, 21.643], [7.9, 7.056, 15.263], [8.357, 9.128, 17.092], [3.172, 7.986, 17.212], [2.004, 1.698, 21.166], [4.728, 8.687, 21.36], [8.508, 6.998, 18.741], [7.218, 6.944, 23.122], [1.358, 3.704, 11.674], [0.598, 6.944, 21.651], [5.847, 6.939, 21.648], [3.263, 5.186, 22.756], [6.601, 1.611, 15.438], [8.63, 10.45, 19.27], [5.794, 8.602, 17.63], [5.53, 1.722, 13.643], [7.42, 0.317, 12.247], [6.695, 8.842, 15.454], [2.232, 8.548, 14.284], [5.541, 3.658, 12.501], [2.97, 7.578, 15.54], [6.346, 1.777, 17.538], [3.243, 6.995, 19.522], [4.599, 8.072, 14.767], [7.753, 6.655, 12.084], [7.943, 3.132, 14.943], [7.276, 2.616, 11.574], [3.779, 1.982, 18.102], [3.611, 4.959, 18.086], [6.592, 5.248, 13.29], [7.005, 5.097, 15.407], [1.643, 1.88, 15.737], [0.964, 5.81, 17.322], [0.472, 8.658, 17.428], [4.688, 4.565, 10.83], [9.506, 6.978, 16.822]]}, "run_times": ["melt and quench of 2 cells with the learned potential PET-MAD, 64 runs (164 atoms): 2,341 to 5,345 s each on 4 vCPUs (AMD EPYC, Intel Xeon).", "r²SCAN relaxation, 128 runs (164 atoms): 129 to 1,800 s each on 16 vCPUs (AMD EPYC, Intel Xeon).", "HSE06 single point, 4 runs (164 atoms): 453 to 1,175 s each on 16 vCPUs (AMD EPYC, Intel Xeon)."]}